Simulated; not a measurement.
{"formula": "ZrVO4", "space_group": "I4_1md", "property": "relaxed structure and formation energy", "method": {"name": "r²SCAN+U (U = 1 eV on V)", "program": "dft", "known_error": "On oxides and halides with a U in our tests, it missed measured formation enthalpies by 0.03 eV per atom and volumes by 1% on average. Its competing phases and elements may have used any of our builds. Put on one zero, their energies agreed within 0.13 meV per atom in nine of ten, but about one magnetic run in fifty ended in another state."}, "notes": ["A learned potential took the relaxation's first steps, and DFT finished it. No distortion of lower symmetry was looked for, except any that an order of spins or orbitals brings, so the crystal may be unstable against one.", "The hull is built from a list of measured and predicted phases of these elements, in the same method. Most of those were relaxed by a learned potential and then loosely by DFT, which in a few left the potential's cell as it was.", "The energies of the metals with a U, and of O₂, F₂ and Cl₂, each have a shift that is fitted to measured formation enthalpies.", "A label such as O1 counts that element's sites, in the structure's order.", "The formation energy is relative to ω-Zr (not its usual form), V's fitted energy and O₂'s fitted energy.", "In our tests on six oxides and oxyhalides of Ti or V with one d electron, the gap in r²SCAN with a U was 0.1 to 0.7 eV too narrow in three, but about 0.8 too wide in the three whose measured gaps are only 0.1 to 0.2 eV.", "r²SCAN+U can choose the wrong magnetic order, or give one to a crystal that really has none.", "A U can give moments to a compound with one d electron that really has none, as it does the metal SrVO₃, and VO₂, whose ions really pair."], "caution": "Some of these results are doubtful; see the notes after them.", "structure": {"cell": {"a": 6.662, "c": 6.137}, "sites": [["Zr", "4a", 0, 0, 0], ["V", "4a", 0, 0, 0.4998], ["O", "8b", 0, 0.1919, 0.2729], ["O", "8b", 0, 0.1971, 0.7344]], "relaxed_in": "r²SCAN+U (U = 1 eV on V)", "before_relaxation": {"source": "a calculated one from the Alexandria database", "space_group": "I4_1md", "cell": {"a": 6.765, "c": 6.218}, "sites": [["Zr", "4a", 0, 0, 0], ["V", "4a", 0, 0, 0.4997], ["O", "8b", 0, 0.1923, 0.274], ["O", "8b", 0, 0.1969, 0.7376]]}}, "values": {"formation_energy_eV_per_atom": -3.049, "energy_above_hull_meV_per_atom": 104, "band_gap_eV": 0.59, "gap_is_direct": false, "least_direct_gap_eV": 0.73, "density_g_per_cm3": 5.03, "volume_Å3_per_atom": 11.35, "magnetic_order": "ferromagnetic", "kind_of_order_is_decided_in_this_method": true, "net_moment_μB_per_formula_unit": 1.0, "dimensions_of_bonding": 3, "is_polar": true, "nearest_neighbours_Å": {"V–O": 1.89, "Zr–O": 2.06}, "neighbours": {"Zr": "6 O (2 at 2.06, 2 at 2.09 and 2 at 2.11 Å) [ZrO₆ octahedron, angles 75 to 104°]", "V": "6 O (2 at 1.89, 2 at 1.95 and 2 at 2.02 Å) [VO₆ octahedron, angles 85 to 95°]", "O1": "1 V at 1.89 Å and 2 Zr at 2.06 and 2.11 Å", "O2": "2 V at 1.95 and 2.02 Å and 1 Zr at 2.09 Å"}, "shortest_distances_of_other_pairs_Å": {"Zr–V": 3.07, "Zr–Zr": 3.67, "V–V": 3.67}, "lowest_mixture_of_other_formulas": [{"formula": "ZrO2", "space_group": "P2_1/c", "share_of_atoms": 0.5, "formation_energy_eV_per_atom": -3.841, "structure_is_from": "the Materials Project"}, {"formula": "VO2", "space_group": "P2_1/c", "share_of_atoms": 0.5, "formation_energy_eV_per_atom": -2.465, "structure_is_from": "our own calculations"}], "energy_above_that_mixture_meV_per_atom": 104}, "notes_on_the_results": {"notes": ["Through its 6 O, Zr shares edges with 2 V, and corners with 4 Zr (Zr–O–Zr 123°) and 4 V. Through its 6 O, V shares edges with 2 Zr, and corners with 4 Zr and 4 V (V–O–V 135°).", "Another structure of this formula, one from Alexandria in space group P2/c, lies 98 meV per atom below the crystal. That structure has a formation energy of −3.147 eV per atom and 10.4 Å³ per atom, and is listed with 12 atoms in its primitive cell. On its own mesh of k-points, that structure's gap is 0.8 eV in r²SCAN+U (a full calculation may find another magnetic order, and a gap that differs by about 1 eV).", "Occupations of the d shells' natural orbitals, out of 1 for each spin, with U = 1 eV on V: V, majority 0.95, 0.36, 0.30, 0.26, 0.20 and minority 0.31, 0.27, 0.16 × 2, 0.12.", "The electrons with a U may settle in several states, and this is the lowest that a search found in this cell.", "The band gap is indirect, from a point near k = (0.61, 0, 0) to Γ. Both edges of the gap belong to the majority spin. The least direct gap within one spin lies at a point near k = (0.61, 0, 0). Here k is in the reciprocal axes of the conventional cell."]}, "run_times": {"relaxation_and_ground_state": ["The learned potential PET-OMat, first guess at the structure, which DFT may not use (12 atoms): 11 s on 4 vCPUs (AMD EPYC).", "r²SCAN+U single point, 11 runs: from 8 s (12 atoms, 5×5×5 k-mesh, light settings) to 35 s (24 atoms, 48 k-points, spin-polarised, light settings) on 4 vCPUs (AMD EPYC), summing to 2.8 min.", "r²SCAN+U single point, 4 runs (24 atoms, spin-polarised): from 13 s (48 k-points, light settings) to 25 s (128 k-points) on 16 vCPUs (AMD EPYC), summing to 70 s.", "r²SCAN+U search for the lowest filling of the orbitals, 2 runs (12 atoms, 3×3×3 k-mesh, spin-polarised, light settings): 9 to 79 s each on 4 vCPUs (AMD EPYC).", "r²SCAN+U relaxation (12 atoms, 5×5×5 k-mesh, spin-polarised, 5 steps): 11 s on 16 vCPUs (AMD EPYC).", "r²SCAN+U single point with band energies, 2 runs (12 atoms, 256 k-points, spin-polarised): 12 s (bands at 84 k-points) and 12 s (bands at 45 k-points) on 16 vCPUs (AMD EPYC).", "r²SCAN+U single point with band energies (12 atoms, 256 k-points, bands at 28 k-points, spin-polarised): 25 s on 4 vCPUs (AMD EPYC).", "Together these used 47 vCPU-minutes."]}}